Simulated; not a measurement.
{"formula": "WS2", "space_group": "R3m", "property": "barrier to an atom's migration", "of": {"atom": "S", "mechanism": "interstitial", "path": "the easiest that leads in all three directions"}, "method": {"name": "r²SCAN+rVV10 in a supercell, on paths from nudged elastic bands in the learned potential PET-MAD", "program": "The DFT code, with UPET 0.3.1 and ASE 3.30 for the paths", "known_error": "For insulators' own interstitials we have compared only four barriers with measurements, and plain r²SCAN was 0.2 to 0.4 eV too low for F in three fluorites, and 0.06 for Ag in AgBr; the highest of those barriers is about 1.0 eV."}, "notes": ["The barrier is the least energy, above the lowest form of one isolated interstitial, at which the hops that were found join into one network in three directions. The energy to make the interstitial, its binding to other defects, and zero-point motion are left out.", "The supercell has 48 atoms and repeats every 9.6 Å, with the crystal's lattice held. The supercell is neutral, but its interstitial may pass charge to the crystal's bands, and a real one may be charged.", "The potential's own values and the hops' lengths come from structures that the learned potential PET-MAD relaxed and DFT didn't. The potential was trained on r²SCAN.", "The atoms may move in turn, so at the saddle the one that moves farthest needn't be in the bottleneck.", "An element's sites are numbered in the order in which the structure lists them.", "Fixed settings of the search for hops, unless a run says otherwise: BFGS relaxes the defect's forms to 0.015 eV/Å or for 150 steps, whichever comes first. A band starts with 5 to 9 images between its ends, and has springs of 1 eV/Å² and the improved tangent. FIRE moves it to 0.3 eV/Å or for 25 steps, and then, with its top image climbing and looser limits for the others, to 0.04 eV/Å or for 80 steps. A band that passes a resting place is split there. A top image that hasn't settled is then moved on its own, by BFGS. A hop is given up if its ends relax to other places, if over 0.12 eV/Å is left on its top image, or if an atom jumps over 2.2 Å between images. In a larger cell BFGS relaxes each form and saddle to 0.01 eV/Å or for 110 steps, with a saddle kept from moving along its band. Any band still running 120 minutes into the search is stopped, and so is any relaxation at 180 minutes.", "Fixed settings of DFT's correction of a hop: it takes up to 10 quasi-Newton steps, which start from the potential's force constants and move no atom over 0.2 Å. They end once the next is predicted to change the energy by under 0.02 eV, or 0.06 after the last that is allowed, and that change is added. A saddle whose first forces reach 0.15 eV/Å (rms) is also tested by a step off it, if any step is left.", "The values leave out spin–orbit coupling.", "The remaining notes are on the crystal's structure and ground state.", "The gap in r²SCAN+rVV10 is typically 20 to 30% too narrow, by our tests.", "With spin–orbit coupling a gap in r²SCAN+rVV10 is usually too narrow, so it needn't be nearer the real one than the gap without."], "caution": "Some of these results are doubtful; see the notes after them.", "values": {"barrier_in_all_three_directions_eV": 4.1, "hops_calculated_in_DFT": [{"between": "form B and form D", "atoms_move_by_Å": [3.53, 1.39, 1.27], "saddle_above_the_lowest_form_eV": 4.1}], "energy_above_the_lowest_form_eV": {"form A": 0.0, "form B": 0.08}, "neighbours_of_the_atom_that_moves_farthest": {"at_the_limiting_saddle": "3 W at 2.21 Å and 2 S at 2.17 to 2.20 Å", "nearest_other_atom_there": "S at 3.25 Å", "nearest_W_there_had_they_not_moved": "1.75 to 2.00 Å", "nearest_W_when_it_is_on_its_lattice_site": "3 at 2.41 Å"}, "by_the_learned_potential_alone": {"barrier_in_all_three_directions_without_size_correction_eV": null, "energies_along_the_limiting_hop_without_size_correction_eV": [0.15, 2.22, 3.77, 2.33, 1.32, 0.0, 0.21, 0.78, 1.18, 0.78], "limiting_hop_bows_by_Å": 0.6}}, "structure": {"cell": {"a": 3.172, "c": 18.713}, "sites": [["W", "3a", 0, 0, 0], ["S", "3a", 0, 0, 0.2499], ["S", "3a", 0, 0, 0.4168]], "relaxed_in": "r²SCAN+rVV10", "starting_structure": "a measured one from the Crystallography Open Database"}, "ground_state": {"method": "r²SCAN+rVV10", "program": "dft", "energy_above_hull_meV_per_atom": 0, "magnetic_order": "none"}, "notes_on_the_results": {"notes": ["As the potential relaxes it in this supercell, without DFT, the interstitial can rest in several forms. Form A is at (0.28, 0.56, 0.16), with 1 S at 1.88 Å. Form B, which is 0.15 eV higher, is at (0.00, 0.00, 0.18), with 1 S at 1.87 Å. Form C, which is 0.71 eV higher, is a pair of S atoms 1.96 Å apart, in place of one on a site of S1. Form D, which is 0.77 eV higher, is a pair of S atoms 1.94 Å apart, in place of one on a site of S2.", "The path passes a resting place that DFT didn't calculate, and that the potential, on a structure that it alone relaxed, puts within 0.05 eV of the lowest form. If DFT had it lower than that form, the barrier would be higher by the difference. The path also needs 2 other kinds of hop, with lower saddles, which this calculation left to the potential. As the potential relaxes it, form A has equivalent places 0.5 Å apart, which the search counts as one. No saddle was sought for the step between them, so if the path needs that step, the barrier may be higher.", "The barrier isn't corrected for the strain between the defect and its periodic copies, which is often worth 0.1 eV. The potential's correction, from a cell of 192 atoms (15.9 Å), wasn't applied, since its energies, on structures that it relaxed and DFT didn't, shift there against each other by up to 0.35 eV, which is more than strain would explain, so the cell's size may matter more than usual.", "In the potential, and before any correction for the cell's size, the limiting hop has a resting place on the way, 3.77 eV below the saddle.", "The interstitial and the saddle were both started with a spin, and ended with none.", "On the potential's interstitial and saddle, r²SCAN+rVV10 found forces of 0.26 eV/Å (rms). Relaxing them in r²SCAN+rVV10 moved atoms by up to 0.17 Å. That took 1 step for the interstitial and 2 steps for the saddle.", "The easiest path, which crosses the crystal in the ab plane, takes 0.06 eV with a size correction, by a calculation that rests partly on structures which only the potential relaxed.", "The potential's own barrier has no value, since the interstitial's forms shift against each other by 0.34 eV between supercells of 48 and 192 atoms. Taken as they stand, its energies give 3.77 eV in this supercell. For such a defect a potential can be much farther from DFT than for a simple ion in a salt. The potential's own barrier is rough, as any over 3 eV is, since a potential learns few cells that are so squeezed. To the potential this lattice is squeezed, with a mean pressure of 1.9 GPa, which can shift its own values.", "In the supercell the potential has 0.20 eV for the saddle that limits its own easiest path, and on the same structures, with no atom moved, a second potential, PET-OMat, has 0.00 eV.", "The search follows a limited number of forms and hops, and can miss a lower path. Of 40 candidate hops, 16 were followed to a saddle."]}, "run_times": {"this_property": ["The learned potential PET-MAD, relaxations and nudged elastic bands for an interstitial's hops (49 atoms, at least 16 paths, minima and saddles relaxed again with 193 atoms): 40 min on 16 vCPUs (AMD EPYC).", "The learned potential PET-MAD, finite-difference Hessian to precondition DFT's steps, 3 runs (49 atoms): 23 to 24 s each on 4 vCPUs (Intel Xeon), summing to 71 s.", "r²SCAN+rVV10 single point, 8 runs (49 atoms, 1 k-point, spin-polarised): 2.3 to 2.6 min each on 4 vCPUs (AMD EPYC), summing to 20 min.", "Together these used 12 vCPU-hours."]}}